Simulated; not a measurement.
{"formula": "Tl4SrMn3F12", "space_group": "Im-3m", "property": "a calculation that gave no result", "of": {"calculation": "a slab", "settings": {"faces": 3, "most_electrons": 3000, "hybrid_electrons": 1650, "states": true, "thickness": 12, "hybrid": true}, "face": "(3 1 0)", "cut": "1 of 3"}, "method": {"name": "a slab, for the crystal as relaxed in r²SCAN+U (U = 1.7 eV on Mn)", "program": "dft"}, "notes": ["The remaining notes are on the crystal's structure and ground state.", "In our tests on five chlorides and bromides, the gap in r²SCAN with a U was up to 1.5 eV too narrow. We have tested no fluoride, whose gap may be several eV too narrow.", "With spin–orbit coupling a gap in r²SCAN+U is usually too narrow, so it needn't be nearer the real one than the gap without.", "r²SCAN+U can choose the wrong magnetic order, or give one to a crystal that really has none."], "caution": "The crystal's structure or ground state is in some doubt; see the notes after the results.", "structure": {"cell": {"a": 8.719}, "sites": [["Tl", "8c", 0.25, 0.25, 0.25], ["Sr", "2a", 0, 0, 0], ["Mn", "6b", 0, 0.5, 0.5], ["F", "12d", 0.25, 0, 0.5], ["F", "12e", 0.2666, 0, 0]], "relaxed_in": "r²SCAN+U (U = 1.7 eV on Mn)", "starting_structure": "a calculated one from the Alexandria database"}, "ground_state": {"method": "r²SCAN+U", "program": "dft", "energy_above_hull_meV_per_atom": 44, "magnetic_order": "antiferromagnetic"}, "notes_on_the_results": {"notes": ["The slab of (3 1 0) gave no values. A run needed more time or memory than it was given.", "The remaining notes are on the crystal's structure and ground state.", "The ground state's band edges weren't searched for again with spin–orbit coupling, so its gap with that may be too wide."]}, "run_times": {"this_calculation": ["The learned potential PET-OMat, first guess at the structure, which DFT may not use (40 atoms): 11 s on 4 vCPUs (AMD EPYC).", "The learned potential PET-OMat, screening and relaxations of candidate slabs, 5 runs: from 9 s (at most 96 atoms) to 6.5 min (at most 200 atoms, 6 faces) on 16 vCPUs, summing to 17 min.", "r²SCAN+U single point, 7 runs (spin-polarised, cell with vacuum): from 2.1 min (80 atoms, 4 k-points) to 8.2 min (80 atoms, 9 k-points) on 16 vCPUs, summing to 33 min.", "r²SCAN+U single point, 3 runs (40 atoms, spin-polarised): from 48 s (3×3×3 k-mesh) to 2.2 min (27 k-points) on 4 vCPUs, summing to 4.3 min.", "r²SCAN+U single point, 10 runs (spin-polarised, cell with vacuum): from 5.5 min (120 atoms, 6 k-points) to 94 min (240 atoms, 3 k-points) on 32 vCPUs, summing to 4.5 h.", "r²SCAN+U relaxation in a fixed cell, 3 runs (80 atoms, 4 k-points, spin-polarised, cell with vacuum): from 17 min (6 steps) to 32 min (11 steps) on 16 vCPUs, summing to 76 min.", "r²SCAN+U relaxation in a fixed cell, 5 runs (spin-polarised, cell with vacuum): from 8.8 min (120 atoms, 4 k-points, 5 steps) to 2.6 h (240 atoms, 2 k-points, 14 steps) on 32 vCPUs, summing to 5.0 h.", "r²SCAN+U single point with band energies, 3 runs (120 atoms, spin-polarised, cell with vacuum): from 18 min to 23 min (both of those: 9 k-points, bands at 20 k-points) on 32 vCPUs (AMD EPYC), summing to 59 min.", "r²SCAN+U single point with band energies (40 atoms, 3×3×3 k-mesh, bands at 1 k-point, spin-polarised): 24 s on 16 vCPUs (AMD EPYC).", "HSE06 single point (40 atoms, 2×2×2 k-mesh, spin-polarised): 6.1 min on 16 vCPUs (AMD EPYC).", "HSE06 single point, 2 runs (80 atoms, spin-polarised, cell with vacuum): 32 min (2 k-points) and 44 min (4 k-points) on 32 vCPUs.", "HSE06 single point, unfinished (80 atoms, 4 k-points, spin-polarised, cell with vacuum): 14 h on 32 vCPUs (AMD EPYC).", "r²SCAN+U single point, out of memory, 2 runs (240 atoms, 14 k-points, spin-polarised, cell with vacuum): 23 to 48 s each on 32 vCPUs.", "r²SCAN+U single point with band energies, out of memory (240 atoms, 3 k-points, bands at 10 k-points, spin-polarised, cell with vacuum): 27 min on 32 vCPUs (Intel Xeon).", "HSE06 single point, out of memory (160 atoms, 2 k-points, spin-polarised, cell with vacuum): 36 s on 16 vCPUs (AMD EPYC).", "Together these used 884 vCPU-hours."]}}